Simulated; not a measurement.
{"film": "amorphous In–Ga–Zn oxide (In:Ga:Zn = 5:1:6)", "defect": "an oxygen vacancy", "method": "Plane-wave PAW DFT in VASP 6.6.1, with the potentials In_d, Ga_d_GW, Zn, O and H, at 450 eV, in a periodic amorphous cell of about 72 metal atoms, made self-consistent at the one k-point (¼, ¼, ¼). Each run begins with a rough one in PBEsol, which in a charged cell gives a BRMIX warning, as it starts from neutral atoms. Every run is a single point at a structure that r²SCAN relaxed in our DFT code, in a cell that a learned potential had quenched. A defect's structure is a minimum from a search about one site. It needn't be the lowest there, nor its charge the stable one. The cell has one defect for about 100 O, and a uniform background cancels any charge. Its O are matched to the perfect film's by the least movement, which also names any vacant site, and a distance from the defect is from the nearest of that site and its H. r²SCAN and LAK are meta-GGAs, and HSE06 is a screened hybrid. A quadrupole coupling, as NMR sees it, is C_Q = eQV_zz/h, where V_zz is the largest principal value in size of the electric field gradient at the nucleus, with the atoms at rest and no spin. η is that tensor's asymmetry, from 0 to 1, and near 1 the sign of C_Q means little. Q is 2.85783 for ²H, −25.58 for ¹⁷O, 772 for ¹¹⁵In, 107 for ⁷¹Ga and 122 for ⁶⁷Zn, in mb (Pyykkö, Mol. Phys. 116, 1328, 2018), the last good to 8%. The cores are frozen, so their polarisation is left out. The atoms described are any H, any hydroxyl's O, the nearest metal to any H on metal and, where electrons are trapped, the nearby metal or pair of metals whose spheres gain most s electrons in r²SCAN. Beside an H, those must also match the metals that hold the electrons in our DFT code. If that leaves no O or no metal, the most changed one is added, which is that within 4 Å whose 1s level the defect moves most, up or down. In, Ga and Zn count as bonded to O within 2.65, 2.35 and 2.5 Å, and to H within 2.45, 2.2 and 2.25, and H to O within 1.3.", "film's_making": "The film is modelled by 7 cubic, periodic and stoichiometric cells of 162 atoms, with no surface and no hydrogen of their own. A learned potential cooled each from a melt, at 10 K/ps from 1,900 to 700 K, at no pressure. 1 more of this film's cells was dropped for beginning to crystallise. r²SCAN relaxed the cells to zero pressure, though a cube keeps a shear stress of about 1 GPa, and aged them: it put a vacancy (neutral, and +2) or a proton at each O, or a hydride beside each metal atom, relaxed, undid that and relaxed again, and kept any form that was over 0.04 eV lower with no O–O or metal–metal bond. A wider search can still find lower ones. A sputtered or ALD film isn't made so, and its structure may differ.", "known_errors": "Against PySCF's r²SCAN with all electrons in 11 small molecules, the gradients at In, Ga and Zn were on average 10 to 12% too small with the usual potentials, and 2 to 4% with semicore ones, which free the next s and p shells. With either they were about 4% too small at O, and 3% too large at H. In four cells of amorphous InGaZnO₄, semicore potentials raised In's by 10%, Ga's by 9% and Zn's by 4%. No value here is corrected for that. In five defects' cells with the usual potentials, a cutoff of 600 eV or four k-points moved an element's in r²SCAN by under 1% on average. No larger cell was tried, and no second code has repeated a film.", "lab_check": "Against seven measured couplings of Zn, Ga and O in crystalline oxides and hydroxides, r²SCAN's median miss was 20%, which misses our bar of 15%, LAK's 20% and HSE06's 18%. r²SCAN's were 20 to 26% too small at three Ga, 43% at the one Zn, and up to 17% too large at three O. With semicore potentials, which we tried afterwards, its median miss was 18%. We found none at In or H, or in a film.", "series": "Quadrupole couplings: oxygen vacancies in amorphous In–Ga–Zn oxide (In:Ga:Zn = 5:1:6)", "cell": {"name": "cell 2, site 109", "atoms_with_no_defect": "In30 Ga6 Zn36 O90", "side_Å": 12.76, "film's_density_g/cm³": 6.14}, "charge": "0", "metals_about_the_vacant_site_in_the_perfect_film": "InGaZn2", "atoms_within_4_Å_of_the_defect_or_described_below,_by_their_numbers_in_this_cell,_xyz_in_Å": "the vacant site: 0.00 0.00 0.00; Ga 31: -0.63 1.31 0.27; In 29: 1.93 0.46 0.01; Zn 68: 0.20 -0.59 2.05; O 139: -1.76 0.34 1.31; O 109: -1.29 1.47 -1.52; Zn 42: -1.30 -0.27 -2.42; O 115: 2.10 -1.23 1.57; Zn 46: -0.81 -2.78 -0.10; O 74: -0.46 -2.38 1.72; O 116: 1.78 1.40 -2.00; O 89: -1.20 -2.13 -1.86; O 120: 2.71 -1.12 -1.30; O 151: -0.92 3.05 0.87; O 130: 2.00 2.25 1.68; Zn 52: 0.26 2.55 -2.33; Zn 36: 2.05 -0.28 -3.03; O 141: 0.28 -0.72 -3.67; O 110: 0.54 0.40 3.74; O 138: 0.96 -3.78 -0.12; Zn 67: -3.62 0.95 1.18; Zn 66: 1.53 -3.23 1.76", "about_this_form": ["In r²SCAN this form's highest filled level lies 0.3 to 0.7 eV under the conduction edge. "], "nuclei": [{"nucleus": "¹⁷O of atom 109", "is": "the most changed O within 4 Å", "neighbours_(and_how_many_O_each_metal_has)": "Ga at 1.91 Å (3 O), Zn at 1.96 Å (4 O), Zn at 2.02 Å (4 O), Zn at 2.05 Å (4 O)", "from_the_defect_Å": 2.48, "in_the_perfect_film": "Ga at 1.85 Å (4 O), Zn at 1.94 Å (4 O), Zn at 1.99 Å (5 O)", "moved_from_there_Å": 0.5, "in_the_perfect_film_in_r²SCAN": {"C_Q_MHz": 2.29, "η": 0.98}, "C_Q_MHz": {"r²SCAN": -1.0, "LAK": -0.92, "HSE06": -1.02}, "η": {"r²SCAN": 0.69, "LAK": 0.78, "HSE06": 0.59}}, {"nucleus": "¹¹⁵In of atom 29", "is": "a metal with a share of the trapped electrons", "neighbours": "O at 2.20, 2.21, 2.22, 2.30 and 2.45 Å; nearest metal Ga at 2.71 Å", "from_the_defect_Å": 1.98, "in_the_perfect_film": "O at 2.11, 2.15, 2.16, 2.17, 2.25 and 2.29 Å; nearest metal Zn at 2.95 Å", "moved_from_there_Å": 0.18, "s_electrons_gained_in_r²SCAN": 0.11, "in_the_perfect_film_in_r²SCAN": {"C_Q_MHz": -110, "η": 0.16}, "C_Q_MHz": {"r²SCAN": -254, "LAK": -269, "HSE06": -279}, "η": {"r²SCAN": 0.44, "LAK": 0.4, "HSE06": 0.41}}, {"nucleus": "⁷¹Ga of atom 31", "is": "a metal with a share of the trapped electrons", "neighbours": "O at 1.82, 1.86 and 1.91 Å; nearest metal In at 2.71 Å", "from_the_defect_Å": 1.48, "in_the_perfect_film": "O at 1.79, 1.84, 1.85 and 1.90 Å; nearest metal Zn at 2.79 Å", "moved_from_there_Å": 0.59, "s_electrons_gained_in_r²SCAN": 0.07, "in_the_perfect_film_in_r²SCAN": {"C_Q_MHz": 19.1, "η": 0.76}, "C_Q_MHz": {"r²SCAN": 13.5, "LAK": 14.1, "HSE06": 14.2}, "η": {"r²SCAN": 0.28, "LAK": 0.24, "HSE06": 0.32}}], "other_atoms_within_4_Å": {"columns": "the atom (and its neighbours), its distance from the defect in Å, C_Q in MHz in the perfect film in r²SCAN, the same here in r²SCAN, LAK and HSE06, and η here in r²SCAN", "rows": ["Zn 68 (4 O) 2.14 16.6 -20.2 -20.3 -20.6 0.99", "O 139 (GaZn2, was InGaZn) 2.22 3.19 4.44 4.14 4.60 0.71", "Zn 42 (4 O) 2.76 27.7 22.9 23.4 23.4 0.92", "O 115 (InGaZn2) 2.89 4.52 4.17 3.88 4.32 0.81", "Zn 46 (4 O) 2.90 -23.2 37.8 38.5 38.2 0.74", "O 74 (InZn3) 2.97 2.81 3.48 3.32 3.57 0.66", "O 116 (InZn3) 3.02 -1.20 1.42 1.47 1.53 0.82", "O 89 (InZn3) 3.07 -1.39 2.30 2.25 2.33 0.77", "O 120 (InGaZn2) 3.21 -2.91 -2.92 -2.87 -3.00 0.61", "O 151 (In2Ga, was InGaZn2) 3.30 -2.88 5.85 5.51 6.11 0.16", "O 130 (In3Zn) 3.45 2.14 2.49 2.50 2.56 0.36", "Zn 52 (4 O) 3.47 33.9 -16.1 -16.3 -16.6 0.71", "Zn 36 (4 O, was 5 O) 3.67 10.2 18.2 18.7 18.6 0.55", "O 141 (In2Zn2) 3.75 -2.34 -2.49 -2.40 -2.54 0.39", "O 110 (InZn3) 3.80 -5.00 -4.70 -4.49 -4.95 0.63", "O 138 (Zn4) 3.90 -1.72 2.08 1.94 2.14 0.38", "Zn 67 (4 O) 3.93 18.1 22.3 22.9 22.7 0.03", "Zn 66 (5 O) 3.98 17.1 17.0 17.3 16.9 0.35"]}, "run_times": ["r²SCAN ground state, with core levels and field gradients, in VASP, 2 runs (161 to 162 atoms): 599 to 957 s each on 16 vCPUs (AMD EPYC).", "LAK ground state, with core levels and field gradients, in VASP (161 atoms): 1,069 s on 16 vCPUs (AMD EPYC).", "HSE06 ground state, with core levels and field gradients, in VASP (161 atoms): 3,419 s on 16 vCPUs (AMD EPYC)."]}